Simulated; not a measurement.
{"material": "amorphous Fe₄₃Co₃₂B₂₅", "nominal_atomic_percent": {"B": 25.0, "Co": 32.0, "Fe": 43.0}, "how_its_cells_were_made": "The learned potential PET-OMat-S 1.0 cooled 4 melts of about 100 atoms (starting temperature 2600 to 2700 K) at 73 to 74 K/ps, with its pressure corrected to DFT's, to 45% of their starting temperature, and then to 300 K in a few ps. VASP, in r²SCAN at one k-point, with collinear spin from a ferromagnetic start, then relaxed each glass's atoms and volume at 0 K. So fast a quench leaves more disorder than a real glass has, and the composition may really crystallise or unmix.", "cell": "Number 1 of 4. One cell's values scatter about the glass's.", "atoms_in_the_cell": {"B": 25, "Co": 31, "Fe": 42}, "structure": {"method": "A learned potential's quench, relaxed in r²SCAN by VASP.", "cubic_cell_side_angstrom": 9.884, "positions_angstrom": {"B": [[7.14, 1.61, 0.24], [5.67, 9.08, 5.34], [9.69, 6.18, 7.74], [0.07, 2.97, 0.19], [5.01, 2.14, 2.94], [3.16, 6.77, 7.48], [3.46, 8.9, 4.39], [7.62, 3.91, 2.62], [8.52, 8.35, 5.34], [1.77, 9.07, 4.02], [0.68, 3.22, 7.79], [0.67, 5.17, 5.27], [9.31, 6.42, 2.37], [4.45, 3.86, 5.81], [4.26, 4.32, 0.26], [4.76, 0.88, 1.61], [6.46, 7.81, 2.34], [2.34, 8.25, 0.31], [8.72, 0.4, 2.75], [3.55, 6.01, 3.66], [4.46, 0.43, 5.94], [7.56, 4.06, 8.33], [7.56, 5.51, 5.49], [2.01, 2.12, 4.84], [9.67, 0.13, 7.84]], "Co": [[3.77, 2.68, 1.43], [9.54, 4.55, 8.84], [2.0, 3.18, 3.05], [1.05, 7.0, 1.25], [6.22, 1.11, 5.21], [2.82, 5.07, 1.86], [0.26, 8.88, 9.55], [3.46, 0.59, 7.75], [7.71, 6.03, 7.73], [4.0, 8.33, 6.33], [8.74, 4.83, 3.92], [0.45, 3.29, 4.79], [4.6, 8.56, 1.38], [0.37, 9.12, 5.77], [5.88, 9.45, 7.43], [0.2, 4.66, 1.48], [2.48, 0.35, 5.52], [2.99, 0.33, 0.38], [5.32, 6.83, 7.85], [7.45, 5.85, 1.75], [4.94, 2.27, 6.97], [7.24, 2.41, 6.88], [5.81, 3.86, 1.74], [9.39, 2.75, 2.57], [4.33, 4.1, 3.52], [0.06, 8.13, 3.58], [8.06, 0.16, 6.47], [1.48, 6.75, 8.74], [3.52, 2.47, 9.09], [3.91, 8.44, 8.82], [6.14, 4.6, 6.71]], "Fe": [[4.31, 5.97, 5.76], [3.96, 4.62, 7.93], [2.5, 2.76, 6.85], [1.21, 1.4, 8.78], [5.3, 0.6, 9.47], [1.15, 5.86, 3.45], [1.5, 1.97, 1.23], [7.9, 7.02, 3.83], [6.75, 9.78, 1.42], [5.17, 0.04, 3.41], [8.88, 6.57, 9.84], [9.36, 6.59, 5.77], [2.99, 0.76, 2.99], [1.77, 8.87, 7.62], [9.1, 1.06, 0.88], [8.75, 2.14, 8.5], [6.41, 7.76, 9.8], [5.9, 2.96, 9.05], [0.33, 1.57, 6.42], [1.14, 9.4, 1.79], [7.07, 1.88, 2.55], [5.01, 7.63, 3.97], [6.42, 3.33, 4.61], [8.45, 1.81, 4.6], [7.74, 9.79, 8.98], [8.85, 4.1, 6.49], [2.81, 7.68, 2.68], [0.65, 0.96, 3.73], [8.56, 8.32, 1.59], [6.68, 7.41, 5.99], [7.4, 9.28, 3.94], [3.57, 6.38, 9.81], [1.55, 5.09, 7.11], [8.82, 8.1, 7.61], [6.14, 5.28, 9.49], [2.03, 7.2, 5.35], [2.6, 4.49, 5.0], [7.94, 3.5, 0.57], [1.96, 4.14, 9.65], [5.0, 6.18, 1.83], [6.12, 5.56, 3.91], [4.01, 2.14, 4.76]]}}, "density": {"method": "The volume that VASP's r²SCAN gave after the learned potential's quench.", "known_error": "Against 31 measured amorphous metals it was 3% high on average, and its root-mean-square error in a change was 9%.", "g_per_cm3": 7.64}}